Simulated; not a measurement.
{"formula": "Li4SeO5", "space_group": "C2/c", "property": "band gap under pressure", "method": {"name": "r²SCAN, from cells of slightly less and more volume with the shape and atoms relaxed, at 0 K", "program": "dft", "known_error": "In our tests of r²SCAN on nine mostly stiff crystals without moments, the gap's dE/d ln V was on average 1.0 eV from the measured one and its dE/dP 7 meV per GPa, though a soft crystal's error per GPa can be many times that."}, "notes": ["The remaining notes are on the crystal's structure and ground state.", "The gap in r²SCAN is typically 20 to 30% too narrow, by our tests."], "caution": "The crystal's structure or ground state is in some doubt; see the notes after the results.", "values": {"gap_slope_with_pressure_meV_per_GPa": 42.5, "gap_slope_with_log_volume_eV": -3.18, "least_direct_gap_slope_with_log_volume_eV": -3.23, "hydrostatic_bulk_modulus_GPa": 74.9}, "structure": {"cell": {"a": 8.692, "b": 5.725, "c": 7.797, "beta": 98.22}, "sites": [["Li", "8f", 0.1063, 0.1717, 0.4432], ["Li", "8f", 0.1984, 0.3354, 0.1464], ["Se", "4e", 0, 0.6714, 0.25], ["O", "4e", 0, 0.3711, 0.25], ["O", "8f", 0.0889, 0.1785, 0.9265], ["O", "8f", 0.178, 0.3288, 0.6596]], "relaxed_in": "r²SCAN", "starting_structure": "a calculated one from the Materials Project"}, "ground_state": {"method": "r²SCAN", "program": "dft", "energy_above_hull_meV_per_atom": 0, "band_gap_eV": 3.47, "magnetic_order": "none"}, "notes_on_the_results": {"notes": ["With 2% less and more volume (steps of 0.02 in ln V), and the shape and atoms relaxed, the pressure changes by +1.58 and −1.42 GPa, which is a bulk modulus of 74.9 GPa. Each 1% of volume changes a by 0.30%, b by 0.35% and c by 0.34%, and the angles too.", "The r²SCAN gap changes by +66 meV when squeezed and by −62 meV when stretched, so dE/d ln V is −3.18 eV and dE/dP is 42.5 meV per GPa.", "The least direct gap changes by +66 meV when squeezed and by −63 meV when stretched, so its dE/d ln V is −3.23 eV and its dE/dP is 43.0 meV per GPa.", "The remaining notes are on the crystal's structure and ground state.", "Learned potentials relaxed some other structures of this formula and put them higher, and DFT didn't calculate them, so one may still be lower."]}, "run_times": {"this_property": ["r²SCAN relaxation in a fixed cell, 7 runs (20 atoms, 196 k-points): from 10 s (1 step) to 23 s (4 steps) on 16 vCPUs (AMD EPYC), summing to 2.2 min.", "r²SCAN single point with band energies, 3 runs (20 atoms, 48 k-points, bands at 57 k-points): 6 to 8 s each on 16 vCPUs (AMD EPYC), summing to 20 s.", "Together these used 40 vCPU-minutes."]}}